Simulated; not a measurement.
{"formula": "Ba3Cr2O8", "space_group": "C2", "property": "Bader charges", "method": {"name": "r²SCAN+U (U = 1 eV on Cr), with Bader's analysis of the density", "program": "our DFT code", "known_error": "In our tests on over 100 crystals, our DFT code's and VASP's mean charges of an element differed by 0.01 e in the median, and by about 0.3 e at most, in perchlorates, where our DFT code's match a calculation with all the electrons."}, "notes": ["A Bader charge is not an oxidation state: in a salt it's usually smaller, and in an alloy it also counts how the atoms share the space.", "Our own script averages the atoms' charges, and gives any maximum of the density on a bond between two like atoms of a non-metal or metalloid to those atoms.", "The remaining notes are on the crystal's structure and ground state.", "r²SCAN+U can choose the wrong magnetic order, or give one to a crystal that really has none.", "With a U, an order of the d orbitals can distort a crystal far more than it really does."], "values": {"mean_charges_e": {"Ba": 1.64, "Cr": 2.07, "O": -1.13}, "mean_basin_volumes_Å3": {"Ba": 22.9, "Cr": 7.5, "O": 15.0}}, "structure": {"cell": {"a": 9.949, "b": 5.754, "c": 7.851, "beta": 114.82}, "sites": [["Ba", "2a", 0, 0, 0], ["Ba", "4c", 0.2057, 0.9772, 0.6178], ["Cr", "4c", 0.0931, 0.4771, 0.7795], ["O", "4c", 0.0116, 0.721, 0.2986], ["O", "4c", 0.017, 0.239, 0.3077], ["O", "4c", 0.1705, 0.4456, 0.0142], ["O", "4c", 0.2262, 0.4837, 0.6964]], "relaxed_in": "r²SCAN+U (U = 1 eV on Cr)", "starting_structure": "a measured one from the Crystallography Open Database"}, "ground_state": {"method": "r²SCAN+U", "program": "our DFT code", "energy_above_hull_meV_per_atom": 0, "magnetic_order": "ferromagnetic"}, "notes_on_the_results": {"notes": ["The remaining notes are on the crystal's structure and ground state.", "The crystal's relaxation began in space group R-3m with 13 atoms in the primitive cell, and didn't keep that symmetry.", "In our tests on oxides of tetravalent or pentavalent Cr, so narrow a gap in r²SCAN with a U was typically a quarter of HSE06's. So it may be several times too narrow, though the only one that we could set against measurement was too wide."]}, "run_times": {"this_property": ["Our DFT code, r²SCAN+U single point with Bader charges (13 atoms, 240 k-points, spin-polarised): 21 s on 16 vCPUs (AMD EPYC)."]}}